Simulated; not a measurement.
{"formula": "LiPuClF4", "space_group": "C2/m", "property": "relaxed structure and formation energy", "method": {"name": "r²SCAN", "program": "dft", "known_error": "On compounds of Pa to Cm in our tests, with or without rVV10, it missed over 50 measured formation enthalpies by 0.07 to 0.08 eV per atom and 147 volumes by 2.2% on average."}, "notes": ["A learned potential took the relaxation's first steps, and DFT finished it. No distortion of lower symmetry was looked for, except any that an order of spins or orbitals brings, so the crystal may be unstable against one.", "The values with spin–orbit coupling rest on a further run, with no atom moved and the spins started along c. All the others leave it out. With Pa to Cm we haven't tested the coupling's effect on the formation energy against measurement, and it can differ much between functionals and between programs.", "The hull is built from a list of measured and predicted phases of these elements, in the same method. Most of those were relaxed by a learned potential and then loosely by DFT, which in a few left the potential's cell as it was.", "In our tests the cohesive energies of Th to Cm missed by up to 1 eV per atom.", "The density takes Pu's mass number as 244.", "A label such as F1 counts that element's sites, in the structure's order.", "The formation energy is relative to bcc Li, distorted δ-Pu (not its usual form, antiferromagnetic in r²SCAN, unlike the real metal), Cl₂ molecules and F₂ molecules.", "Our list of phases has no other structure of this formula, so none was compared.", "A partly filled 5f shell has several states in r²SCAN, and a calculation can end in one that is up to 0.1 eV per atom above the lowest, with another gap and another ranking of the magnetic orders.", "The moments on plutonium are the spins alone, without the orbital moment, which opposes the spin and is usually as large or larger. The real moments on plutonium, and their order, may be quite different, or they may vanish.", "Plutonium has no stable isotope, so this crystal is radioactive.", "Its gap is called direct or indirect in the zone of the magnetic cell, which is twice as large as the crystal's primitive cell and folds its bands. r²SCAN puts the filled 5f levels of plutonium too high and the empty ones too low, so the real gap may be much wider than r²SCAN's, as it was by 1.5 to 2 eV in our tests of three dioxides.", "With spin–orbit coupling a gap in r²SCAN is usually too narrow, so it needn't be nearer the real one than the gap without.", "r²SCAN can choose the wrong magnetic order, or give one to a crystal that really has none."], "values": {"formation_energy_eV_per_atom": -3.366, "energy_above_hull_meV_per_atom": 9, "cohesive_energy_eV_per_atom": 4.74, "band_gap_eV": 1.7, "gap_is_direct": true, "least_direct_gap_eV": 1.7, "density_g_per_cm3": 5.06, "volume_Å3_per_atom": 17.0, "magnetic_order": "antiferromagnetic", "kind_of_order_is_decided_in_this_method": true, "net_moment_μB_per_formula_unit": 0.0, "formation_energy_with_spin_orbit_eV_per_atom": -3.386, "band_gap_with_spin_orbit_eV": 1.57, "dimensions_of_bonding": 3, "is_polar": false, "nearest_neighbours_Å": {"Li–F": 1.81, "Pu–F": 2.11, "Pu–Cl": 2.76}, "neighbours": {"Li": "4 F (1 at 1.81, 1 at 1.82 and 2 at 1.91 Å) [LiF₄ tetrahedron, angles 88 to 116°]", "Pu": "6 F at 2.11 to 2.46 Å and 2 Cl at 2.76 and 2.79 Å [PuF₆Cl₂ triangular dodecahedron]", "Cl": "2 Pu at 2.76 and 2.79 Å (110° apart)", "F1": "1 Li at 1.81 Å and 1 Pu at 2.11 Å", "F2": "1 Li at 1.82 Å and 1 Pu at 2.12 Å", "F3": "1 Li at 1.91 Å and 2 Pu at 2.25 and 2.46 Å"}, "shortest_distances_of_other_pairs_Å": {"Li–Pu": 3.42, "Pu–Pu": 3.99}, "lowest_mixture_of_other_formulas": [{"formula": "PuF4", "space_group": "C2/c", "share_of_atoms": 0.714, "formation_energy_eV_per_atom": -3.897, "structure_is_from": "the Materials Project"}, {"formula": "LiCl", "space_group": "Fm-3m", "share_of_atoms": 0.286, "formation_energy_eV_per_atom": -2.071, "structure_is_from": "the Materials Project"}], "energy_above_that_mixture_meV_per_atom": 9}, "structure": {"cell": {"a": 10.179, "b": 7.107, "c": 6.877, "beta": 106.91}, "sites": [["Li", "4i", 0.1336, 0, 0.2799], ["Pu", "4i", 0.2677, 0, 0.8785], ["Cl", "4i", 0.491, 0, 0.228], ["F", "4i", 0.0523, 0, 0.8171], ["F", "4i", 0.2055, 0, 0.5556], ["F", "8j", 0.208, 0.186, 0.1416]], "relaxed_in": "r²SCAN", "before_relaxation": {"source": "a calculated one from the Alexandria database", "space_group": "C2/m", "cell": {"a": 10.336, "b": 7.188, "c": 7.069, "beta": 109.05}, "sites": [["Li", "4i", 0.1276, 0, 0.26], ["Pu", "4i", 0.2754, 0, 0.8567], ["Cl", "4i", 0.4886, 0, 0.2264], ["F", "4i", 0.0643, 0, 0.8308], ["F", "4i", 0.1957, 0, 0.5414], ["F", "8j", 0.2134, 0.1991, 0.1569]]}}, "notes_on_the_results": {"notes": ["The lowest orders that were compared lie within 1 meV per magnetic atom of each other, so in this method the crystal would order only below about 10 K, if at all, unless other pairs of spins couple more strongly.", "Through its 4 F, Li shares an edge with 1 Pu, and corners with 4 Pu. Through its 2 Cl and 6 F, Pu shares edges with 1 Li and 3 Pu, and corners with 4 Li."]}, "run_times": {"relaxation_and_ground_state": ["The learned potential PET-OMat, first guess at the structure, which DFT may not use (14 atoms): 8 s on 4 vCPUs (Intel Xeon).", "r²SCAN single point, 14 runs (spin-polarised): from 34 s (28 atoms, 15 k-points, light settings) to 1.8 min (14 atoms, 24 k-points, light settings) on 4 vCPUs, summing to 14 min.", "r²SCAN single point, 7 runs (spin-polarised): from 20 s (28 atoms, 18 k-points, light settings) to 2.2 min (28 atoms, 90 k-points) on 16 vCPUs (Intel Xeon), summing to 5.7 min.", "r²SCAN relaxation (14 atoms, 48 k-points, spin-polarised, 11 steps): 1.9 min on 16 vCPUs (Intel Xeon).", "r²SCAN single point with band energies, 3 runs (28 atoms, spin-polarised): from 53 s (90 k-points, bands at 47 k-points) to 2.3 min (90 k-points, bands at 76 k-points) on 16 vCPUs, summing to 4.3 min.", "r²SCAN+SOC single point with band energies, 2 runs (28 atoms, 12 k-points): 3.0 min (bands at 13 k-points) and 17 min (with a search for the band edges over many further k-points) on 16 vCPUs.", "Together these used 9.4 vCPU-hours."]}}